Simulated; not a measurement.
{"formula": "Ca2SiO4", "space_group": "Pnma", "property": "band gap under pressure", "method": {"name": "r²SCAN, from cells of slightly less and more volume with the shape and atoms relaxed, at 0 K", "program": "dft", "known_error": "In our tests of r²SCAN on nine mostly stiff crystals without moments, the gap's dE/d ln V was on average 1.0 eV from the measured one and its dE/dP 7 meV per GPa, though a soft crystal's error per GPa can be many times that."}, "notes": ["The remaining notes are on the crystal's structure and ground state.", "A crystal with this formula and space group has been made, but this one began from another, predicted structure, and needn't have the same arrangement of atoms.", "The gap in r²SCAN is typically 20 to 30% too narrow, by our tests."], "caution": "The crystal's structure or ground state is in some doubt; see the notes after the results.", "structure": {"cell": {"a": 9.698, "b": 7.015, "c": 5.345}, "sites": [["Ca", "4a", 0, 0, 0], ["Ca", "4c", 0.151, 0.25, 0.4904], ["Si", "4c", 0.3211, 0.25, 0.9917], ["O", "4c", 0.1527, 0.25, 0.9492], ["O", "4c", 0.3653, 0.25, 0.2892], ["O", "8d", 0.1181, 0.5609, 0.356]], "relaxed_in": "r²SCAN", "starting_structure": "a calculated one from the Materials Project"}, "values": {"gap_slope_with_pressure_meV_per_GPa": 55.2, "gap_slope_with_log_volume_eV": -6.0, "least_direct_gap_slope_with_log_volume_eV": -6.0, "hydrostatic_bulk_modulus_GPa": 109}, "measured": ["Measured on Ca2SiO4 (P21/c): bulk modulus 103 GPa (powder)."], "ground_state": {"method": "r²SCAN", "program": "dft", "energy_above_hull_meV_per_atom": 40, "band_gap_eV": 5.21, "magnetic_order": "none"}, "notes_on_the_results": {"notes": ["With 2% less and more volume (steps of 0.02 in ln V), and the shape and atoms relaxed, the pressure changes by +2.28 and −2.07 GPa, which is a bulk modulus of 109 GPa. Each 1% of volume changes a by 0.42%, b by 0.24% and c by 0.33%.", "The r²SCAN gap changes by +120 meV when squeezed and by −120 meV when stretched, so dE/d ln V is −6.00 eV and dE/dP is 55.2 meV per GPa.", "The gap stays direct, so the least direct gap has nearly the same slope.", "The remaining notes are on the crystal's structure and ground state.", "The crystal lies 40 meV per atom above another structure of this formula, a measured one (COD 9014595) in space group Pnma too but with its atoms arranged differently."]}, "run_times": {"this_property": ["r²SCAN relaxation in a fixed cell, 6 runs (28 atoms, 120 k-points): from 12 s (2 steps) to 22 s (4 steps) on 16 vCPUs (AMD EPYC), summing to 1.8 min.", "r²SCAN single point with band energies, 3 runs (28 atoms, 36 k-points, bands at 28 k-points): 10 to 11 s each on 16 vCPUs (AMD EPYC), summing to 32 s.", "Together these used 38 vCPU-minutes."]}}